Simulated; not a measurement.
{"formula": "Cu2HfTe2S", "space_group": "C2/m", "property": "point defect", "of": {"defect": "Tm on Cu's site", "site": ["Cu", "4i", 0.0536, 0, 0.1445]}, "method": {"name": "r²SCAN supercell at one k-point, searched from several starting structures in PBEsol, corrected for its size, and set against HSE06's band edges, with the 4f electrons of Tm held in the core, as many as Tm³⁺ has", "program": "VASP 6.6.1, with our DFT code for the band edges and the permittivity, and pydefect 0.10.1 for the correction", "known_error": "This sort of defect wasn't checked systematically, but donors' levels deeper than 0.1 eV were 0.4 eV from measured ones on average, and anion vacancies' 0.6 eV; any level at which the 4f shell of Tm gains or loses an electron is missing, and so is any charge that needs one; formation energies were 0.5 eV off for Schottky and Frenkel pairs, nearly all in halides, and a like calculation of neutral oxygen vacancies was 0.8 eV off; those tests had no host whose gap r²SCAN closes."}, "notes": ["The 4f electrons of Tm are held in the core, so any band edge, level or trapping that they would bring is left out.", "The remaining notes are on the crystal's structure and ground state.", "r²SCAN puts Cu's and Ag's filled d levels too high, so such a compound's gap is typically 0.6 to 1.1 eV too narrow, and can close."], "caution": "Some of these results are doubtful; see the notes after them.", "values": {"host_band_gap_eV": 0.4, "stable_charges": [2, 1, 0], "transition_levels": [{"charges": "+2/+1", "above_valence_band_eV": 0.29, "below_conduction_band_eV": 0.11, "kind": "shallow donor"}, {"charges": "+1/0", "above_valence_band_eV": 0.38, "below_conduction_band_eV": 0.03, "kind": "shallow donor"}], "formation_energy_with_fermi_level_at_valence_band_top_eV": {"+2": 1.8, "+1": 2.09, "0": 2.47}, "formation_energy_with_fermi_level_in_mid_gap_eV": 2.2, "growth_for_these_energies": {"favours_the_defect": "most", "chemical_potentials_from_elements_at_0_K_eV": {"Tm": -3.96, "Cu": 0.0}, "in_equilibrium_with": ["the phases into which the crystal would decompose, in its place", "elemental Cu", "solid Cu₇Te₄ from OQMD", "solid HfS₂ from the Materials Project", "solid Cu₂HfTe₃ from the Materials Project", "solid Tm₂S₃ from the Materials Project"]}}, "structure": {"cell": {"a": 20.422, "b": 3.977, "c": 7.238, "beta": 103.85}, "sites": [["Cu", "4i", 0.0536, 0, 0.1445], ["Cu", "4i", 0.2872, 0, 0.5806], ["Hf", "4i", 0.3565, 0, 0.9692], ["Te", "4i", 0.0689, 0, 0.7899], ["Te", "4i", 0.2511, 0, 0.2164], ["S", "4i", 0.403, 0, 0.6972]], "relaxed_in": "r²SCAN", "starting_structure": "a calculated one from the Open Quantum Materials Database"}, "ground_state": {"method": "r²SCAN", "program": "our DFT code", "energy_above_hull_meV_per_atom": 53, "magnetic_order": "none"}, "notes_on_the_results": {"notes": ["Charges from +2 to −2 were calculated, in a supercell of 48 atoms whose images lie 10.8 Å apart. There, at one mean-value k-point, away from Γ, VASP relaxed 23 defect structures with PBEsol, and then, with r²SCAN, the best at each charge that the defect held. A relaxation stops, often at its first step in the second functional, once it is predicted to gain under 4 meV more in the first or 8 meV in the second, and that gain is counted. One that runs out of steps may have up to 50 meV left. The size correction (after Kumagai and Oba) uses a static permittivity of 10 to 26 by axis, from our DFT code's perturbation theory with r²SCAN. That functional gives this crystal a direct gap of only 0.38 eV, so the permittivity is a rough one, from a coarse k-mesh that avoids the points of high symmetry. Of two sites it is on the one that is lowest at a charge of +2, by 1.15 eV in PBEsol. Its other charges were started only there, and on another site its levels may differ.", "Aligned by the mean electrostatic potential, HSE06's valence-band top lies 0.30 eV below r²SCAN's, and its conduction-band bottom 0.04 eV above r²SCAN's, whose gap is 0.06 eV with the supercell's settings. Spin–orbit coupling is left out, and may narrow that gap by up to a few tenths of an eV. Unless it is said below, a deep level stays put while those edges move, so its depth changes by that edge's shift.", "The level (+2/+1) is shallow: no deeper state of its electron was found by a search that began in PBEsol, and a hydrogen-like model with a calculated band mass of 0.41 free-electron masses binds it by roughly 0.11 eV. The level (+1/0) is shallow: no deeper state of its electron was found by a search that began in PBEsol, and a hydrogen-like model with a calculated band mass of 0.41 free-electron masses binds it by roughly 0.027 eV.", "At a charge of +2, it has 2 S at 2.55 Å and 3 Te at 2.89 to 3.31 Å, where Cu had 2 S at 2.36 Å, 1 Cu at 2.64 Å and 2 Te at 2.66 Å (of which 1 Cu is now 3.48 Å away), and lies 1.2 Å off the site.", "The competing phases have Tm only as trivalent, so a real phase with another valence could raise the defect's least cost. These energies put the crystal 53 meV per atom above its competing phases of other formulas, so it is taken as level with them, which narrows the chemical potentials' range or fixes them.", "With the Fermi level at the valence-band top, the formation energy is 3.82 eV at a charge of −1 and 4.94 eV at −2. By these runs those charges are never stable, and in a larger cell the defect may not keep them.", "No growth is in equilibrium with so unstable a crystal. Its own atoms' chemical potentials are on average 0.05 eV higher than those that are used, and one element's may be many times that, which would shift the formation energies, but not the levels.", "With so narrow a gap in r²SCAN the bands are far from parabolic, so the band mass is rough, and so is a shallow level's depth. Only the nearest neighbours are listed, so longer bonds may be left out."]}, "run_times": {"this_property": ["Our DFT code, r²SCAN single point, 2 runs (12 atoms): 11 s (36 k-points) and 32 s (150 k-points) on 4 vCPUs (Intel Xeon).", "Our DFT code, r²SCAN single point with band energies, 2 runs (12 atoms, 96 k-points): 9 s (bands at 31 k-points) and 17 s (bands at 138 k-points) on 16 vCPUs (Intel Xeon).", "Our DFT code, r²SCAN single point with band energies, 4 runs (12 atoms): from 24 s (96 k-points, bands at 13 k-points) to 30 s (96 k-points, bands at 26 k-points) on 4 vCPUs (Intel Xeon), summing to 1.8 min.", "Our DFT code, HSE06 single point with band energies, 3 runs (12 atoms, 80 k-points): from 5.5 min (bands at 2 k-points) to 8.9 min (bands at 10 k-points) on 16 vCPUs (Intel Xeon), summing to 21 min.", "Our DFT code, HSE06 single point (12 atoms, 80 k-points): 3.6 min on 16 vCPUs (Intel Xeon).", "Our DFT code, r²SCAN DFPT permittivity and Born charges with their ground state (12 atoms, 36 k-points): 6.4 min on 16 vCPUs (Intel Xeon).", "Our DFT code, r²SCAN DFPT Γ-point phonons with their ground state (12 atoms, 36 k-points): 25 min on 16 vCPUs (Intel Xeon).", "pydefect, finite-size charge corrections, 20 runs: 2 to 3 s each on 4 vCPUs (AMD EPYC), summing to 49 s.", "Its runs, timed or not, include those on the perfect crystal, and any on an element, but not those behind its hull of competing phases."]}}